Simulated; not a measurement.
{"formula": "SbO2", "space_group": "Pna2_1", "property": "Mössbauer parameters", "of": {"nucleus": "121Sb"}, "method": {"name": "r²SCAN", "program": "dft", "known_error": "In our tests its isomer shifts missed 16 measured ones by 0.5 mm/s on average, and its quadrupole couplings missed 83 measured ones of various elements, three of them Sb's, by 10% in the median."}, "notes": ["The parameters are for atoms at rest. Velocities are for the γ ray of 37.13 keV. The coupling is eQVzz, for the ground level's tabulated quadrupole moment Q of −543 mb (Stone, IAEA, INDC(NDS)-0833, 2021). A site's number counts its element's sites in the structure's order.", "The isomer shift is against InSb, from the density at the nucleus by a straight line that is fitted to the measured shifts of 16 sites. In our tests that line put InSb itself at +0.47 mm/s, and not at zero. How well it ranks similar crystals hasn't been tested.", "Spin–orbit coupling is left out, which can move the gradients at and beside Sb. In our tests it moved some heavy elements' by next to nothing, and Bi's in Bi₂Se₃ by over half.", "The remaining notes are on the crystal's structure and ground state.", "The gap in r²SCAN is typically 20 to 30% too narrow, by our tests."], "values": {"sites": {"Sb1": {"isomer_shift_mm_per_s": -6.22, "quadrupole_coupling_mm_per_s": 14.03, "Vzz_1e21_V_per_m2": -32.0, "asymmetry": 0.16, "Vzz_axis": "at 44° to its shortest bond (to O)"}, "Sb2": {"isomer_shift_mm_per_s": 8.4, "quadrupole_coupling_mm_per_s": -4.22, "Vzz_1e21_V_per_m2": 9.63, "asymmetry": 0.22, "Vzz_axis": "towards a neighbouring O"}}, "mean_isomer_shift_mm_per_s": 1.09}, "structure": {"cell": {"a": 5.458, "b": 4.839, "c": 11.852}, "sites": [["Sb", "4a", 0.0228, 0.0378, 0], ["Sb", "4a", 0.1303, 0.5011, 0.2485], ["O", "4a", 0.0772, 0.8011, 0.8051], ["O", "4a", 0.1502, 0.6658, 0.4064], ["O", "4a", 0.1537, 0.2976, 0.6925], ["O", "4a", 0.1811, 0.34, 0.0942]], "relaxed_in": "r²SCAN", "starting_structure": "a measured one from the Crystallography Open Database"}, "ground_state": {"method": "r²SCAN", "program": "dft", "energy_above_hull_meV_per_atom": 0, "magnetic_order": "none"}, "notes_on_the_results": {"notes": ["By Löwdin's projections, Sb1's valence shell holds 1.76 s and 1.77 p electrons, of which the p orbital along the axis of Vzz holds 0.76 electrons, and the two across it 0.50 each on average; Sb2's valence shell holds 0.98 s and 1.74 p electrons, of which the p orbital along the axis of Vzz holds 0.58 electrons, and the two across it 0.58 each on average. These counts move charge from anions to cations, so they compare only between sites with like neighbours, and to about 0.03 electron. In our tests such counts followed large changes of a gradient, but not always those of about 10%. In a few test crystals an s electron was worth about −19 mm/s of shift, and a p electron +1."]}, "run_times": {"this_property": ["r²SCAN single point with electric field gradients (24 atoms, 120 k-points): 36 s on 4 vCPUs (Intel Xeon).", "r²SCAN single point (24 atoms, 120 k-points): 48 s on 4 vCPUs (AMD EPYC).", "Together these used 5.6 vCPU-minutes."]}}